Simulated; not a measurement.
{"formula": "MgCoMnO4", "space_group": "P2/m", "property": "band gap and magnetic moments under pressure", "method": {"name": "r²SCAN+U (U = 2.3 eV on Co and 1.7 eV on Mn), from cells of slightly less and more volume with the shape and atoms relaxed, at 0 K", "program": "dft", "known_error": "In our tests of r²SCAN on nine mostly stiff crystals without moments, the gap's dE/d ln V was on average 1.0 eV from the measured one and its dE/dP 7 meV per GPa, though a soft crystal's error per GPa can be many times that, and those tests say nothing of a magnet's slopes."}, "notes": ["The remaining notes are on the crystal's structure and ground state.", "In our tests on oxides, the gap in r²SCAN with a U missed measured ones by 0.5 eV on average, and was about as often too wide as too narrow.", "r²SCAN+U can choose the wrong magnetic order, or give one to a crystal that really has none."], "caution": "Some of these results are doubtful; see the notes after them.", "structure": {"cell": {"a": 5.175, "b": 2.913, "c": 5.134, "beta": 108.88}, "sites": [["Mg", "1a", 0, 0, 0], ["Co", "1g", 0.5, 0, 0.5], ["Mn", "1f", 0, 0.5, 0.5], ["O", "2m", 0.2075, 0, 0.71], ["O", "2n", 0.2221, 0.5, 0.2692]], "relaxed_in": "r²SCAN+U (U = 2.3 eV on Co and 1.7 eV on Mn)", "starting_structure": "a calculated one from the Materials Project"}, "values": {"gap_slope_with_pressure_meV_per_GPa": -6.0, "gap_slope_with_log_volume_eV": 0.82, "least_direct_gap_slope_with_log_volume_eV": 0.8, "log_moment_slope_with_log_volume": 0.22, "hydrostatic_bulk_modulus_GPa": 138}, "ground_state": {"method": "r²SCAN+U", "program": "dft", "energy_above_hull_meV_per_atom": 30, "band_gap_eV": 2.14, "magnetic_order": "antiferromagnetic"}, "notes_on_the_results": {"notes": ["With 2% less and more volume (steps of 0.02 in ln V), and the shape and atoms relaxed, in the same magnetic order, the pressure changes by +2.87 and −2.64 GPa, which is a bulk modulus of 138 GPa. Each 1% of volume changes a by 0.34%, b by 0.24% and c by 0.38%, and the angles too.", "The r²SCAN+U gap changes by −16 meV when squeezed and by +17 meV when stretched, so dE/d ln V is 0.82 eV and dE/dP is −6.0 meV per GPa.", "The least direct gap changes by −16 meV when squeezed and by +16 meV when stretched, so its dE/d ln V is 0.80 eV and its dE/dP is −5.8 meV per GPa.", "The integral of the spin density's size, which is 0.89 μB per atom, changes by −0.45% when squeezed and by +0.45% when stretched, so d ln m/d ln V is 0.22.", "A slope of under 1 eV in the volume is within the method's error, so even its sign is unsure.", "The remaining notes are on the crystal's structure and ground state.", "In rougher runs, whose k-points may differ, another magnetic order lies only 0.5 meV per Co or Mn atom above the one that is given, and has a gap in r²SCAN+U that is about 0.3 eV narrower."]}, "run_times": {"this_property": ["r²SCAN+U relaxation in a fixed cell, 7 runs (14 atoms, 252 k-points, spin-polarised): from 15 s (3 steps) to 30 s (4 steps) on 16 vCPUs (Intel Xeon), summing to 2.6 min.", "r²SCAN+U single point with band energies, 3 runs (14 atoms, 252 k-points, spin-polarised): from 15 s (bands at 73 k-points) to 24 s (bands at 77 k-points) on 16 vCPUs (Intel Xeon), summing to 58 s.", "Together these used 57 vCPU-minutes."]}}